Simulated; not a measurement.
{"formula": "YZrSb2", "space_group": "R-3m", "property": "Mössbauer parameters", "of": {"nucleus": "121Sb"}, "method": {"name": "r²SCAN+rVV10", "program": "dft", "known_error": "In our tests its isomer shifts missed 16 measured ones by 0.5 mm/s on average, and its quadrupole couplings missed 83 measured ones of various elements, three of them Sb's, by 10% in the median."}, "notes": ["The parameters are for atoms at rest. Velocities are for the γ ray of 37.13 keV. The coupling is eQVzz, for the ground level's tabulated quadrupole moment Q of −543 mb (Stone, IAEA, INDC(NDS)-0833, 2021).", "The isomer shift is against InSb, from the density at the nucleus by a straight line that is fitted to the measured shifts of 16 sites. In our tests that line put InSb itself at +0.47 mm/s, and not at zero. How well it ranks similar crystals hasn't been tested.", "Spin–orbit coupling is left out, which can move the gradients at and beside Sb. In our tests it moved some heavy elements' by next to nothing, and Bi's in Bi₂Se₃ by over half."], "structure": {"cell": {"a": 4.216, "c": 20.924}, "sites": [["Y", "3a", 0, 0, 0], ["Zr", "3b", 0, 0, 0.5], ["Sb", "6c", 0, 0, 0.2455]], "relaxed_in": "r²SCAN+rVV10", "starting_structure": "a calculated one from the Alexandria database"}, "values": {"sites": {"Sb": {"isomer_shift_mm_per_s": 1.57, "quadrupole_coupling_mm_per_s": 0.42, "Vzz_1e21_V_per_m2": -0.96, "asymmetry": 0, "Vzz_axis": "along c"}}}, "ground_state": {"method": "r²SCAN+rVV10", "program": "dft", "energy_above_hull_meV_per_atom": 65, "magnetic_order": "none"}, "notes_on_the_results": {"notes": ["By Löwdin's projections, Sb's valence shell holds 1.52 s and 3.90 p electrons, of which the p orbital along the axis of Vzz holds 1.31 electrons, and the two across it 1.30 each on average. These counts move charge from anions to cations, so they compare only between sites with like neighbours, and to about 0.03 electron. In our tests an imbalance of under 0.2 electron followed the gradient poorly. In a few test crystals an s electron was worth about −19 mm/s of shift, and a p electron +1."]}, "run_times": {"this_property": ["r²SCAN+rVV10 single point with electric field gradients, 2 runs (4 atoms): 16 s (4,000 k-points) and 18 s (10,584 k-points) on 16 vCPUs (Intel Xeon).", "r²SCAN+rVV10 single point (4 atoms, 2,048 k-points): 36 s on 4 vCPUs (Intel Xeon).", "Together these used 11 vCPU-minutes."]}}